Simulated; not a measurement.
{"conductor": "Al3Sc (L12)", "boundary": "Σ5 (210)[001] symmetric tilt boundary", "disorientation_deg": 36.9, "guest": "Ag in place of Sc", "series": ["The resistance that guests add to the Σ5 (210)[001] symmetric tilt boundary of Al3Sc (L12)", "The resistance that Ag adds to conductors' grain boundaries"], "method": "Landauer transmission at zero bias between two semi-infinite perfect crystals, from plane-wave PAW DFT in our DFT code, in r²SCAN, PBEsol and LAK (the meta-GGA of Lebeda, Aschebrock and Kümmel), all on one structure. The junction's potential comes from a slab of 106 atoms, with about 15 Å or more of each crystal, k-points that span 38 Å or more, a Gaussian smearing of 0.1 eV and no search for lower electronic states. Each crystal's potential comes from a bulk run of its own. The plane waves fade out smoothly around 420 eV in r²SCAN, 330 eV in PBEsol and 570 eV in LAK. The conductance per area, G, is averaged over the electrons' energies at 300 K, with the atoms at rest, and is summed over 953 inequivalent k-points in r²SCAN, which the program refined. With G₁ and G₂ the perfect crystals' ballistic conductances, the specific resistance is 1/G − (1/G₁ + 1/G₂)/2, a formula that takes the arriving electrons' directions to be randomised. 1 fΩ m² is 10⁻¹⁵ Ω m². Those sizes and methods are of the cell with 2.68 guests per nm². The clean boundary has the same cutoffs, in its own repeat.", "structure_found_by": "The clean boundary is flat, ordered and at 0 K. 1,721 trials on interatomic potentials, ranked by the learned potential PET-MAD, proposed its forms, at the crystal's own composition. r²SCAN relaxed the best in a periodic bicrystal, whose boundaries are about 13 Å apart, and this is the lowest that ended soundly, or the simplest that ties with it. It was then set between two perfect crystals at r²SCAN's lattice, which were held at the offset of that bicrystal's grains, and r²SCAN relaxed the 20 Å between them again, in a slab with about 7 Å or more of each. At 0.89 guests per nm², a learned potential proposed the guest's sites, r²SCAN relaxed 2 of them, and the lowest sound one was taken. Each denser cell starts from that site in a smaller repeat, with no new search, so it needn't be the lowest form at its coverage, and whether it would form wasn't calculated. Every cell was relaxed as a bicrystal with guests at one of its two boundaries, whose grains could part and slide, and then between perfect crystals as the clean one was. The guests are an ordered array, and not a random one. The dilute guest had no moment over 0.1 μB, so no cell has spin.", "tests": "On 15 ordered grain boundaries in 11 conductors, 25 Å of each crystal in the slab changed the resistance by at most 0.5%. Relaxing a region about 10 Å thicker around each of those boundaries changed its resistance by at most 2%. As a second code, SIESTA with TBtrans repeated 200 of our smaller ordered boundaries in PBEsol, on the same structures and by the same formula. Of those, 95 had a guest, and 183 were drawn at random. It gave no result on 2 more. Our DFT code's whole resistance differed from SIESTA's by a median 1.3%, and by at most 20%. In seven null tests, in which the guest was the host's own atom in a shaken supercell, the resistance came within 1.5% of the clean boundary's, and our margin for a real change is twice that. Without the refined run, what the guests add in the main method moved by a median 0.2% of the clean boundary's resistance, and by at most 3%, in 51 cells of 19 cases. A null test at copper's coherent twin was then 3.6% off, so without that run the margin is 7% at a boundary that reflects under a tenth.", "lab_check": "We found no usable measurement of what a known amount of an impurity adds to a boundary's resistance. On elemental metals' clean boundaries this method missed its lab check, as in earlier studies, since real polycrystals resisted up to several times as much.", "the_dilute_site": {"about": "In r²SCAN, PBEsol and RPBE, on r²SCAN's structures, scaled to each method's lattice, at a fixed length and at 0 K. A negative energy favours the boundary over the guest's lowest such site in the bulk. In 20 tests, twice the area moved such an energy by about 0.04 eV on average (3 to 6% of the mean size), and by 0.2 eV at most. The lab check above isn't of these energies.", "sort": "in place of Sc", "distance_from_the_boundary's_plane_A": 1.3, "segregation_energy_eV": {"r²SCAN": -1.06, "PBEsol": -0.97, "RPBE": -0.9}}, "by_coverage": [{"guests_per_nm2": 0.89, "guests'_spacing_along_their_rows_and_between_those_A": [9.1, 12.3], "doubts": ["Some of these results are doubtful; see the notes after them."], "results": {"r²SCAN": {"specific_resistance_fOhm_m2": 1.75, "conductance_per_fOhm_m2": 0.2869, "perfect_crystal's_ballistic_conductance_per_fOhm_m2": 0.576, "percent_of_channels_reflected": 50.2, "program's_estimate_of_the_k_sum's_error_in_the_conductance_percent": 1.0}, "PBEsol": {"specific_resistance_fOhm_m2": 1.7, "conductance_per_fOhm_m2": 0.2919, "perfect_crystal's_ballistic_conductance_per_fOhm_m2": 0.579, "percent_of_channels_reflected": 49.6, "program's_estimate_of_the_k_sum's_error_in_the_conductance_percent": 1.0}, "LAK": {"specific_resistance_fOhm_m2": 1.77, "conductance_per_fOhm_m2": 0.2845, "perfect_crystal's_ballistic_conductance_per_fOhm_m2": 0.574, "percent_of_channels_reflected": 50.5, "program's_estimate_of_the_k_sum's_error_in_the_conductance_percent": 1.0}}, "clean_boundary's_specific_resistance_fOhm_m2": {"r²SCAN": 1.54, "PBEsol": 1.48, "LAK": 1.56}, "added_resistance_fOhm_m2": {"r²SCAN": 0.21, "PBEsol": 0.22, "LAK": 0.21}, "added_as_percent_of_the_clean": {"r²SCAN": 14, "PBEsol": 15, "LAK": 14}, "agreement": "All 3 methods with a value have it raise the resistance, by 14% to 15%.", "in_r²SCAN": {"guest's_neighbours_within_1.25_times_its_shortest_bonds_A": {"Al": [2.6, 2.6, 2.64, 2.64, 2.69, 2.69, 3.2], "Sc": [2.91, 2.92]}, "widening_over_the_clean_boundary_A": 0.0, "grains'_slide_from_the_start_A": 0.01, "largest_change_in_a_distance_under_3.5_A_from_the_start_A": 0.02, "guest's_Bader_charge_e": "left out, as the program doubted its basins"}, "notes_on_the_results": {"doubts": ["In r²SCAN and PBEsol and LAK this cell or the clean one lacks the second, refined self-consistent run, so their difference is less sure."]}}, {"guests_per_nm2": 2.68, "guests'_spacing_along_their_rows_and_between_those_A": [4.1, 9.1], "doubts": ["Some of these results are doubtful; see the notes after them."], "results": {"r²SCAN": {"specific_resistance_fOhm_m2": 2.33, "conductance_per_fOhm_m2": 0.2457, "perfect_crystal's_ballistic_conductance_per_fOhm_m2": 0.576, "percent_of_channels_reflected": 57.3, "program's_estimate_of_the_k_sum's_error_in_the_conductance_percent": 0.7}, "PBEsol": {"specific_resistance_fOhm_m2": 2.34, "conductance_per_fOhm_m2": 0.2458, "perfect_crystal's_ballistic_conductance_per_fOhm_m2": 0.579, "percent_of_channels_reflected": 57.5, "program's_estimate_of_the_k_sum's_error_in_the_conductance_percent": 0.8}, "LAK": {"specific_resistance_fOhm_m2": 2.34, "conductance_per_fOhm_m2": 0.245, "perfect_crystal's_ballistic_conductance_per_fOhm_m2": 0.574, "percent_of_channels_reflected": 57.3, "program's_estimate_of_the_k_sum's_error_in_the_conductance_percent": 0.8}}, "clean_boundary's_specific_resistance_fOhm_m2": {"r²SCAN": 1.54, "PBEsol": 1.48, "LAK": 1.56}, "added_resistance_fOhm_m2": {"r²SCAN": 0.8, "PBEsol": 0.86, "LAK": 0.78}, "added_as_percent_of_the_clean": {"r²SCAN": 52, "PBEsol": 58, "LAK": 50}, "agreement": "All 3 methods with a value have it raise the resistance, by 50% to 58%.", "in_r²SCAN": {"guest's_neighbours_within_1.25_times_its_shortest_bonds_A": {"Al": [2.57, 2.57, 2.61, 2.61, 2.66, 2.66, 3.13], "Sc": [2.97, 3.03]}, "widening_over_the_clean_boundary_A": -0.02, "grains'_slide_from_the_start_A": 0.01, "largest_change_in_a_distance_under_3.5_A_from_the_start_A": 0.12, "guest's_Bader_charge_e": "left out, as the program doubted its basins"}, "notes_on_the_results": {"doubts": ["In r²SCAN and PBEsol and LAK this cell or the clean one lacks the second, refined self-consistent run, so their difference is less sure."]}}], "the_boundary": {"about": "In r²SCAN, for the clean boundary in the periodic bicrystal. A bond joins unlike atoms within 3.61 Å. An atom is disturbed if its neighbours lie, as a root mean square, over a tenth of the shortest bond from their places in either grain.", "lattice_constants_A": [4.087, 4.087, 4.087], "energy_J_m2": 0.9, "excess_volume_A3_per_A2": 0.41, "repeat's_area_A2": 37.3, "the_boundary's_plane_is": "a glide plane", "disturbed_atoms_per_nm2": 26.8, "net_bonds_missing_per_nm2": 0.0, "shortest_distances_A": {"bicrystal": {"Al–Al": 2.56, "Al–Sc": 2.85, "Sc–Sc": 4.0}, "bulk": {"Al–Al": 2.89, "Al–Sc": 2.89, "Sc–Sc": 4.09}}}, "structure_at_2.68_guests_per_nm2": {"guest's_place_among_the_atoms_between_counted_from_0": 18, "repeat_in_the_plane_A": [[4.0866, 0.0, 0.0], [0.0, 9.1379, 0.0]], "lower_crystal": {"fills_the_heights_below_A": 3.415, "vectors_A": [[4.0866, 0.0, 0.0], [0.0, 9.1379, 0.0], [0.0, -3.6552, 1.8276]], "atoms_A": [["Sc", 0.0, 1.404, 4.786], ["Al", 2.043, -0.424, 5.699], ["Al", 2.043, 2.317, 6.613], ["Al", 0.0, 0.49, 7.527]]}, "atoms_between_A": [["Al", 0.0, 7.802, 3.875], ["Al", 2.043, 3.229, 3.887], ["Al", 2.043, 5.973, 4.784], ["Sc", 0.0, 1.394, 4.809], ["Al", 0.0, 4.144, 5.704], ["Al", 2.043, 8.709, 5.712], ["Sc", 0.0, 6.88, 6.595], ["Al", 2.043, 2.336, 6.614], ["Al", 2.043, 5.086, 7.535], ["Al", 0.0, 0.459, 7.633], ["Sc", 0.0, 3.28, 8.431], ["Al", 2.043, 7.844, 8.491], ["Al", 2.043, 1.384, 9.29], ["Al", 0.0, 6.052, 9.362], ["Al", 2.043, 4.104, 10.303], ["Al", 2.043, 6.708, 10.95], ["Al", 0.0, 2.182, 11.131], ["Al", 2.043, 0.471, 11.753], ["Ag", 0.0, 7.994, 11.819], ["Sc", 0.0, 5.001, 12.274], ["Al", 2.043, 2.907, 12.934], ["Al", 2.043, 7.629, 13.491], ["Sc", 0.0, 0.813, 14.053], ["Al", 2.043, 5.099, 14.399], ["Al", 0.0, 6.857, 15.124], ["Al", 2.043, 2.272, 15.443], ["Al", 2.043, 8.729, 16.031], ["Sc", 0.0, 4.135, 16.149], ["Al", 0.0, 1.379, 17.015], ["Al", 2.043, 5.972, 17.037], ["Sc", 0.0, 7.788, 17.914], ["Al", 2.043, 3.246, 17.995], ["Al", 2.043, 0.484, 18.839], ["Al", 0.0, 5.058, 18.867], ["Al", 2.043, 6.893, 19.768], ["Sc", 0.0, 2.306, 19.778], ["Al", 0.0, 8.71, 20.675], ["Al", 2.043, 4.138, 20.705], ["Al", 2.043, 1.392, 21.6], ["Sc", 0.0, 5.972, 21.603], ["Al", 0.0, 3.222, 22.517], ["Al", 2.043, 7.797, 22.504]], "upper_crystal": {"fills_the_heights_above_A": 22.975, "vectors_A": [[-4.0866, 0.0, 0.0], [0.0, -9.1379, 0.0], [0.0, 3.6552, 1.8276]], "atoms_A": [["Sc", 4.087, 7.793, 17.949], ["Al", 2.043, 9.62, 18.863], ["Al", 2.043, 6.879, 19.777], ["Al", 4.087, 8.706, 20.691]]}}, "run_times": ["r²SCAN relaxation between two leads, in our DFT code (74 atoms): 8 s on one H200.", "r²SCAN relaxation of a bicrystal and its third vector, in our DFT code (168 atoms): 92 s on 32 vCPUs (AMD EPYC).", "r²SCAN relaxation of a bicrystal and its third vector, in our DFT code (168 atoms): 9 s on one H200.", "r²SCAN relaxation between two leads, in our DFT code, 2 runs (74 to 222 atoms): 67 to 267 s each on 32 vCPUs (AMD EPYC, AMD EPYC 9755).", "r²SCAN transmission in our DFT code, 2 runs (106 to 318 atoms): 94 to 235 s each on one H100.", "PBEsol transmission in our DFT code, 3 runs (106 to 318 atoms): 48 to 165 s each on one H100.", "LAK transmission in our DFT code, 2 runs (106 to 318 atoms): 110 to 293 s each on one H100.", "r²SCAN transmission in our DFT code (106 atoms): 839 s on 32 vCPUs (Intel Xeon).", "LAK transmission in our DFT code (106 atoms): 768 s on 32 vCPUs (AMD EPYC).", "r²SCAN relaxation of a bicrystal and its third vector, in our DFT code, 2 runs (56 atoms): 24 to 78 s each on 16 vCPUs (AMD EPYC, Intel Xeon)."]}